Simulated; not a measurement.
{"material": "amorphous In₀.₆Si₀.₄O₁.₇ on 4H-SiC", "family": "amorphous insulators on GaN and silicon carbide", "design": {"channel": "4H-SiC", "host": "In", "guest": "Si", "share": 0.4, "nitrogen": 0}, "what": "one periodic stack of amorphous In₀.₆Si₀.₄O₁.₇ and 4H-SiC(0001), with two interfaces", "formula": "In24C120H24O80Si136", "method": "Quenched from the melt with the learned potential PET-MAD, and partly relaxed in r²SCAN with the channel's inner planes held. The barriers use this stack's line-up, HSE06 edges for the channel, and dielectric-dependent PBE0 edges for the vibrating glass. The channel is two mirrored halves, whose backs are capped with hydrogen and face each other across a gap.", "check_against_measurements": {"summary": "Barriers for holes were compared with 18 photoemission values from three groups, mostly of simple oxides on GaN. A change of insulator within one group's values was 0.63 eV off, against 1.03 eV for predicting no change, but among the metal oxides alone it was hardly better than predicting no change. Barriers for electrons failed the same check (1.6 eV off, no better than no change), and oxynitrides, the interface's own dipole and the other properties are unchecked.", "properties": {"barrier for holes": {"bar": "missed, with an error in a change of 0.63 eV, where 0.5 was allowed and predicting no change gives 1.03", "least_change_taken_as_resolved": "0.65 eV"}}, "failed": {"barrier for electrons": "an error in a change of 1.63 eV, against a bar of 0.50 and 1.60 for predicting no change"}}, "known_limit": "Against 12 measured cases on GaN and SiC, ten of this method's conduction edges were within about 0.8 eV, as often high as low. MgO's was about 3 eV too low, and that of an oxide of Al and Ti 1.5 eV too high. So a change in the barrier for electrons between insulators was no better than predicting none.", "caveats": ["By our own rule, a cell is partly crystallised if its cations' strongest Bragg peak is over half a perfect crystal's. Glassy ones have 0.15 to 0.4 of it, and some lie between.", "The hybrid's gaps of these glasses can miss those of real films by about 2 eV either way. Silica's is 9.9 eV against a measured 8.9 (Afanas'ev and Stesmans, 2000), and MgO's barriers on GaN are 2.3 eV for holes and 0.1 for electrons, against a measured 1.2 and 2.8 (Supardan and colleagues, 2019)."], "quench_ps": 13.8, "partly_crystallised": false, "strongest_bragg_peak_of_the_cations": 0.24, "barriers_ev": {"electrons": -0.893, "holes": 2.337}, "r2scan_gap_at_one_k_point_ev": 1.79, "largest_force_left_ev_angstrom": 0.06, "structure_from_learned_potential": {"lattice_angstrom": [[9.228, 5.328, 0.0], [-9.228, 5.328, 0.0], [0.0, 0.0, 46.191]], "sites_fractional": [["Si", 0.002, 0.5053, 0.5933], ["Si", 0.1666, 0.8346, 0.5941], ["Si", 0.9992, 0.9999, 0.593], ["Si", 0.1703, 0.3398, 0.5913], ["Si", 0.3344, 0.6702, 0.5919], ["Si", 0.3313, 0.17, 0.5941], ["Si", 0.5, 0.5044, 0.5928], ["Si", 0.6679, 0.8391, 0.5949], ["Si", 0.4995, 0.006, 0.594], ["Si", 0.6677, 0.3366, 0.5935], ["Si", 0.8294, 0.666, 0.5921], ["Si", 0.8378, 0.175, 0.5952], ["C", 0.1687, 0.6707, 0.5794], ["C", 0.3324, 0.0037, 0.5802], ["C", 0.1657, 0.1687, 0.5798], ["C", 0.336, 0.5048, 0.5778], ["C", 0.5017, 0.839, 0.5806], ["C", 0.5, 0.3363, 0.5804], ["C", 0.6651, 0.6717, 0.5797], ["C", 0.8336, 0.0049, 0.5808], ["C", 0.669, 0.1703, 0.5805], ["C", 0.8328, 0.5012, 0.5792], ["C", 0.9992, 0.8332, 0.5797], ["C", 0.0016, 0.3371, 0.5798], ["Si", 0.1669, 0.6674, 0.5388], ["Si", 0.333, 0.0006, 0.5392], ["Si", 0.1664, 0.1666, 0.5388], ["Si", 0.3339, 0.5009, 0.538], ["Si", 0.5006, 0.8345, 0.5392], ["Si", 0.5, 0.3337, 0.5391], ["Si", 0.6661, 0.6678, 0.5389], ["Si", 0.833, 0.001, 0.5394], ["Si", 0.6674, 0.1673, 0.5393], ["Si", 0.8331, 0.4999, 0.5387], ["Si", 0.0001, 0.8331, 0.5389], ["Si", 0.9996, 0.3335, 0.5389], ["C", 0.1667, 0.5, 0.5253], ["C", 0.3333, 0.8333, 0.5253], ["C", 0.1667, 1.0, 0.5253], ["C", 0.3333, 0.3333, 0.5253], ["C", 0.5, 0.6667, 0.5253], ["C", 0.5, 0.1667, 0.5253], ["C", 0.6667, 0.5, 0.5253], ["C", 0.8333, 0.8333, 0.5253], ["C", 0.6667, 1.0, 0.5253], ["C", 0.8333, 0.3333, 0.5253], ["C", 0.0, 0.6667, 0.5253], ["C", 0.0, 0.1667, 0.5253], ["Si", 0.1667, 0.5, 0.4843], ["Si", 0.3333, 0.8333, 0.4843], ["Si", 0.1667, 1.0, 0.4843], ["Si", 0.3333, 0.3333, 0.4843], ["Si", 0.5, 0.6667, 0.4843], ["Si", 0.5, 0.1667, 0.4843], ["Si", 0.6667, 0.5, 0.4843], ["Si", 0.8333, 0.8333, 0.4843], ["Si", 0.6667, 1.0, 0.4843], ["Si", 0.8333, 0.3333, 0.4843], ["Si", 0.0, 0.6667, 0.4843], ["Si", 0.0, 0.1667, 0.4843], ["C", 0.1667, 0.6667, 0.4706], ["C", 0.3333, 0.0, 0.4706], ["C", 0.1667, 0.1667, 0.4706], ["C", 0.3333, 0.5, 0.4706], ["C", 0.5, 0.8333, 0.4706], ["C", 0.5, 0.3333, 0.4706], ["C", 0.6667, 0.6667, 0.4706], ["C", 0.8333, 0.0, 0.4706], ["C", 0.6667, 0.1667, 0.4706], ["C", 0.8333, 0.5, 0.4706], ["C", 0.0, 0.8333, 0.4706], ["C", 0.0, 0.3333, 0.4706], ["Si", 0.1667, 0.6667, 0.4297], ["Si", 0.3333, 0.0, 0.4297], ["Si", 0.1667, 0.1667, 0.4297], ["Si", 0.3333, 0.5, 0.4297], ["Si", 0.5, 0.8333, 0.4297], ["Si", 0.5, 0.3333, 0.4297], ["Si", 0.6667, 0.6667, 0.4297], ["Si", 0.8333, 0.0, 0.4297], ["Si", 0.6667, 0.1667, 0.4297], ["Si", 0.8333, 0.5, 0.4297], ["Si", 0.0, 0.8333, 0.4297], ["Si", 0.0, 0.3333, 0.4297], ["C", 1.0, 0.5, 0.4162], ["C", 0.1667, 0.8333, 0.4162], ["C", 0.0, 0.0, 0.4162], ["C", 0.1667, 0.3333, 0.4162], ["C", 0.3333, 0.6667, 0.4162], ["C", 0.3333, 0.1667, 0.4162], ["C", 0.5, 0.5, 0.4162], ["C", 0.6667, 0.8333, 0.4162], ["C", 0.5, 1.0, 0.4162], ["C", 0.6667, 0.3333, 0.4162], ["C", 0.8333, 0.6667, 0.4162], ["C", 0.8333, 0.1667, 0.4162], ["Si", 1.0, 0.5, 0.3752], ["Si", 0.1667, 0.8333, 0.3752], ["Si", 0.0, 0.0, 0.3752], ["Si", 0.1667, 0.3333, 0.3752], ["Si", 0.3333, 0.6667, 0.3752], ["Si", 0.3333, 0.1667, 0.3752], ["Si", 0.5, 0.5, 0.3752], ["Si", 0.6667, 0.8333, 0.3752], ["Si", 0.5, 1.0, 0.3752], ["Si", 0.6667, 0.3333, 0.3752], ["Si", 0.8333, 0.6667, 0.3752], ["Si", 0.8333, 0.1667, 0.3752], ["C", 0.1667, 0.6667, 0.3616], ["C", 0.3333, 0.0, 0.3616], ["C", 0.1667, 0.1667, 0.3616], ["C", 0.3333, 0.5, 0.3616], ["C", 0.5, 0.8333, 0.3616], ["C", 0.5, 0.3333, 0.3616], ["C", 0.6667, 0.6667, 0.3616], ["C", 0.8333, 0.0, 0.3616], ["C", 0.6667, 0.1667, 0.3616], ["C", 0.8333, 0.5, 0.3616], ["C", 0.0, 0.8333, 0.3616], ["C", 0.0, 0.3333, 0.3616], ["H", 0.1667, 0.6667, 0.3384], ["H", 0.3333, 0.0, 0.3384], ["H", 0.1667, 0.1667, 0.3384], ["H", 0.3333, 0.5, 0.3384], ["H", 0.5, 0.8333, 0.3384], ["H", 0.5, 0.3333, 0.3384], ["H", 0.6667, 0.6667, 0.3384], ["H", 0.8333, 0.0, 0.3384], ["H", 0.6667, 0.1667, 0.3384], ["H", 0.8333, 0.5, 0.3384], ["H", 0.0, 0.8333, 0.3384], ["H", 0.0, 0.3333, 0.3384], ["Si", 0.9964, 0.4974, 0.0003], ["Si", 0.1668, 0.8346, 0.0001], ["Si", 0.9999, 0.0002, 0.9994], ["Si", 0.1676, 0.332, 0.9992], ["Si", 0.3308, 0.6636, 0.9992], ["Si", 0.3332, 0.1618, 0.0001], ["Si", 0.4995, 0.5002, 0.9993], ["Si", 0.6654, 0.835, 0.0001], ["Si", 0.4948, 0.0001, 0.0007], ["Si", 0.6649, 0.3338, 0.0024], ["Si", 0.8293, 0.6678, 0.0011], ["Si", 0.8316, 0.1676, 0.0001], ["C", 0.1639, 0.6646, 0.0125], ["C", 0.3312, 0.9983, 0.0152], ["C", 0.1672, 0.1658, 0.0129], ["C", 0.332, 0.4991, 0.0132], ["C", 0.4968, 0.8328, 0.013], ["C", 0.4977, 0.3319, 0.0136], ["C", 0.6635, 0.6678, 0.0143], ["C", 0.8338, 0.002, 0.0131], ["C", 0.6647, 0.1656, 0.014], ["C", 0.8324, 0.5008, 0.0144], ["C", 0.9992, 0.8338, 0.0134], ["C", 0.0, 0.3325, 0.0134], ["Si", 0.1661, 0.6662, 0.0541], ["Si", 0.3329, 0.9998, 0.0551], ["Si", 0.1668, 0.1665, 0.0541], ["Si", 0.3332, 0.5, 0.0541], ["Si", 0.4992, 0.8328, 0.0542], ["Si", 0.4993, 0.3331, 0.0545], ["Si", 0.6658, 0.6669, 0.0546], ["Si", 0.8337, 0.0005, 0.0543], ["Si", 0.6662, 0.1661, 0.0548], ["Si", 0.8335, 0.5004, 0.0549], ["Si", 0.0001, 0.8338, 0.0544], ["Si", 0.0003, 0.3331, 0.0544], ["C", 0.1667, 0.5, 0.068], ["C", 0.3333, 0.8333, 0.068], ["C", 0.1667, 1.0, 0.068], ["C", 0.3333, 0.3333, 0.068], ["C", 0.5, 0.6667, 0.068], ["C", 0.5, 0.1667, 0.068], ["C", 0.6667, 0.5, 0.068], ["C", 0.8333, 0.8333, 0.068], ["C", 0.6667, 1.0, 0.068], ["C", 0.8333, 0.3333, 0.068], ["C", 0.0, 0.6667, 0.068], ["C", 0.0, 0.1667, 0.068], ["Si", 0.1667, 0.5, 0.109], ["Si", 0.3333, 0.8333, 0.109], ["Si", 0.1667, 1.0, 0.109], ["Si", 0.3333, 0.3333, 0.109], ["Si", 0.5, 0.6667, 0.109], ["Si", 0.5, 0.1667, 0.109], ["Si", 0.6667, 0.5, 0.109], ["Si", 0.8333, 0.8333, 0.109], ["Si", 0.6667, 1.0, 0.109], ["Si", 0.8333, 0.3333, 0.109], ["Si", 0.0, 0.6667, 0.109], ["Si", 0.0, 0.1667, 0.109], ["C", 0.1667, 0.6667, 0.1227], ["C", 0.3333, 0.0, 0.1227], ["C", 0.1667, 0.1667, 0.1227], ["C", 0.3333, 0.5, 0.1227], ["C", 0.5, 0.8333, 0.1227], ["C", 0.5, 0.3333, 0.1227], ["C", 0.6667, 0.6667, 0.1227], ["C", 0.8333, 0.0, 0.1227], ["C", 0.6667, 0.1667, 0.1227], ["C", 0.8333, 0.5, 0.1227], ["C", 0.0, 0.8333, 0.1227], ["C", 0.0, 0.3333, 0.1227], ["Si", 0.1667, 0.6667, 0.1635], ["Si", 0.3333, 0.0, 0.1635], ["Si", 0.1667, 0.1667, 0.1635], ["Si", 0.3333, 0.5, 0.1635], ["Si", 0.5, 0.8333, 0.1635], ["Si", 0.5, 0.3333, 0.1635], ["Si", 0.6667, 0.6667, 0.1635], ["Si", 0.8333, 0.0, 0.1635], ["Si", 0.6667, 0.1667, 0.1635], ["Si", 0.8333, 0.5, 0.1635], ["Si", 0.0, 0.8333, 0.1635], ["Si", 0.0, 0.3333, 0.1635], ["C", 1.0, 0.5, 0.177], ["C", 0.1667, 0.8333, 0.177], ["C", 0.0, 0.0, 0.177], ["C", 0.1667, 0.3333, 0.177], ["C", 0.3333, 0.6667, 0.177], ["C", 0.3333, 0.1667, 0.177], ["C", 0.5, 0.5, 0.177], ["C", 0.6667, 0.8333, 0.177], ["C", 0.5, 1.0, 0.177], ["C", 0.6667, 0.3333, 0.177], ["C", 0.8333, 0.6667, 0.177], ["C", 0.8333, 0.1667, 0.177], ["Si", 1.0, 0.5, 0.218], ["Si", 0.1667, 0.8333, 0.218], ["Si", 0.0, 0.0, 0.218], ["Si", 0.1667, 0.3333, 0.218], ["Si", 0.3333, 0.6667, 0.218], ["Si", 0.3333, 0.1667, 0.218], ["Si", 0.5, 0.5, 0.218], ["Si", 0.6667, 0.8333, 0.218], ["Si", 0.5, 1.0, 0.218], ["Si", 0.6667, 0.3333, 0.218], ["Si", 0.8333, 0.6667, 0.218], ["Si", 0.8333, 0.1667, 0.218], ["C", 0.1667, 0.6667, 0.2317], ["C", 0.3333, 0.0, 0.2317], ["C", 0.1667, 0.1667, 0.2317], ["C", 0.3333, 0.5, 0.2317], ["C", 0.5, 0.8333, 0.2317], ["C", 0.5, 0.3333, 0.2317], ["C", 0.6667, 0.6667, 0.2317], ["C", 0.8333, 0.0, 0.2317], ["C", 0.6667, 0.1667, 0.2317], ["C", 0.8333, 0.5, 0.2317], ["C", 0.0, 0.8333, 0.2317], ["C", 0.0, 0.3333, 0.2317], ["H", 0.1667, 0.6667, 0.2549], ["H", 0.3333, 0.0, 0.2549], ["H", 0.1667, 0.1667, 0.2549], ["H", 0.3333, 0.5, 0.2549], ["H", 0.5, 0.8333, 0.2549], ["H", 0.5, 0.3333, 0.2549], ["H", 0.6667, 0.6667, 0.2549], ["H", 0.8333, 0.0, 0.2549], ["H", 0.6667, 0.1667, 0.2549], ["H", 0.8333, 0.5, 0.2549], ["H", 0.0, 0.8333, 0.2549], ["H", 0.0, 0.3333, 0.2549], ["O", 0.8445, 0.1894, 0.6311], ["O", 0.652, 0.2661, 0.8276], ["O", 0.4188, 0.0016, 0.8147], ["In", 0.1195, 0.0101, 0.7678], ["O", 0.4959, 0.5187, 0.7828], ["O", 0.6298, 0.8217, 0.8118], ["Si", 0.3345, 0.5094, 0.64], ["In", 0.1569, 0.1534, 0.933], ["O", 0.2164, 0.976, 0.6769], ["In", 0.131, 0.5389, 0.6993], ["Si", 0.1463, 0.8107, 0.6642], ["O", 0.8191, 0.6673, 0.9663], ["In", 0.0929, 0.3543, 0.868], ["In", 0.8547, 0.9052, 0.7238], ["O", 0.3299, 0.6595, 0.9636], ["O", 0.3429, 0.6787, 0.7344], ["O", 0.1303, 0.1205, 0.8035], ["In", 0.9279, 0.5429, 0.8962], ["Si", 0.2231, 0.2108, 0.8302], ["Si", 0.7033, 0.7818, 0.8377], ["O", 0.3241, 0.1771, 0.6294], ["O", 0.7115, 0.5399, 0.7412], ["O", 0.1167, 0.1359, 0.8591], ["In", 0.8543, 0.4414, 0.7578], ["O", 0.1451, 0.8194, 0.8002], ["In", 0.6866, 0.7285, 0.7783], ["O", 0.0552, 0.8634, 0.8642], ["O", 0.1853, 0.3805, 0.72], ["O", 0.6732, 0.8454, 0.6309], ["O", 0.2471, 0.027, 0.9189], ["O", 0.5233, 0.1314, 0.6891], ["Si", 0.2915, 0.8325, 0.8172], ["O", 0.2423, 0.7718, 0.8495], ["In", 0.8469, 0.5088, 0.6546], ["O", 0.7963, 0.3489, 0.9183], ["O", 0.8043, 0.6492, 0.6269], ["O", 0.6608, 0.4438, 0.6837], ["O", 0.9189, 0.3875, 0.6797], ["O", 0.726, 0.7088, 0.6965], ["O", 0.9743, 0.719, 0.6717], ["O", 0.3108, 0.7139, 0.7969], ["O", 0.4963, 0.0163, 0.6291], ["O", 0.5013, 0.4939, 0.9647], ["O", 0.6831, 0.3407, 0.9662], ["O", 0.1683, 0.3119, 0.9061], ["Si", 0.0557, 0.28, 0.7459], ["Si", 0.4994, 0.8151, 0.7247], ["In", 0.5078, 0.3584, 0.7593], ["O", 0.9414, 0.9722, 0.6847], ["O", 0.8367, 0.9157, 0.8554], ["O", 0.8228, 0.1892, 0.9643], ["Si", 0.5432, 0.6344, 0.8938], ["O", 0.0032, 0.511, 0.6277], ["In", 0.3425, 0.0408, 0.7159], ["O", 0.9782, 0.9959, 0.9052], ["O", 0.3319, 0.1379, 0.9648], ["O", 0.4942, 0.9631, 0.7334], ["O", 0.3219, 0.5096, 0.6751], ["O", 0.2264, 0.7334, 0.679], ["O", 0.7639, 0.1065, 0.683], ["O", 0.4793, 0.5049, 0.629], ["In", 0.1324, 0.1135, 0.6618], ["In", 0.9693, 0.7068, 0.8282], ["O", 0.996, 0.988, 0.6281], ["O", 0.8976, 0.8367, 0.7624], ["Si", 0.8235, 0.3319, 0.9512], ["O", 0.9164, 0.3079, 0.8431], ["O", 0.3222, 0.2635, 0.6852], ["O", 0.4762, 0.0012, 0.9652], ["O", 0.3406, 0.6548, 0.6276], ["In", 0.5828, 0.9475, 0.659], ["O", 0.6417, 0.8301, 0.7424], ["Si", 0.9918, 0.9732, 0.8708], ["O", 0.7784, 0.6997, 0.8202], ["Si", 0.6531, 0.548, 0.7086], ["O", 0.0253, 0.1167, 0.743], ["O", 0.1684, 0.8308, 0.629], ["O", 0.8892, 0.4841, 0.8019], ["Si", 0.903, 0.2363, 0.6651], ["O", 0.5299, 0.8078, 0.691], ["O", 0.6713, 0.8494, 0.965], ["In", 0.6842, 0.1592, 0.7206], ["O", 0.0547, 0.2518, 0.6715], ["O", 0.5343, 0.4843, 0.9022], ["O", 0.6463, 0.2709, 0.7537], ["O", 0.9998, 0.0009, 0.9638], ["O", 0.1767, 0.8908, 0.7406], ["Si", 0.3223, 0.9803, 0.946], ["O", 0.5773, 0.6719, 0.8598], ["In", 0.6556, 0.4952, 0.9369], ["Si", 0.4837, 0.148, 0.8359], ["O", 0.9007, 0.2734, 0.7391], ["O", 0.2443, 0.3769, 0.8336], ["O", 0.3822, 0.2233, 0.8302], ["O", 0.3631, 0.8857, 0.9209], ["O", 0.3259, 0.1784, 0.7472], ["In", 0.8301, 0.8079, 0.6563], ["O", 0.4641, 0.095, 0.8685], ["O", 0.1971, 0.3646, 0.6264], ["O", 0.8384, 0.6531, 0.9123], ["O", 0.1253, 0.3777, 0.7742], ["O", 0.039, 0.5737, 0.7364], ["In", 0.4953, 0.2547, 0.6588], ["O", 0.8605, 0.5174, 0.8537], ["O", 0.1037, 0.5206, 0.8961], ["O", 0.1686, 0.3263, 0.9638], ["O", 0.398, 0.6369, 0.9052], ["O", 0.6682, 0.3413, 0.6291], ["O", 0.9739, 0.4733, 0.9643], ["In", 0.3095, 0.5134, 0.7963], ["Si", 0.3229, 0.3999, 0.7003], ["In", 0.2205, 0.4941, 0.9309], ["O", 0.66, 0.7826, 0.9119], ["In", 0.8477, 0.8325, 0.9352], ["O", 0.1854, 0.8512, 0.9651], ["Si", 0.826, 0.3808, 0.8313], ["In", 0.5045, 0.818, 0.9357], ["O", 0.4772, 0.4825, 0.7175], ["In", 0.211, 0.7368, 0.7579], ["In", 0.2768, 0.921, 0.8822]]}, "structure_after_r2scan": {"lattice_angstrom": [[9.228, 5.328, 0.0], [-9.228, 5.328, 0.0], [0.0, 0.0, 46.191]], "sites_fractional": [["Si", 0.002, 0.503, 0.5933], ["Si", 0.1666, 0.8324, 0.5939], ["Si", 0.9992, 0.9983, 0.593], ["Si", 0.1699, 0.3379, 0.5912], ["Si", 0.3346, 0.6683, 0.5918], ["Si", 0.3309, 0.1675, 0.5937], ["Si", 0.5001, 0.5021, 0.5925], ["Si", 0.6679, 0.8371, 0.5947], ["Si", 0.4995, 0.0038, 0.5938], ["Si", 0.6675, 0.3346, 0.5932], ["Si", 0.8297, 0.6644, 0.5921], ["Si", 0.8379, 0.1727, 0.5947], ["C", 0.1687, 0.6688, 0.5795], ["C", 0.3322, 0.0015, 0.5802], ["C", 0.1654, 0.1671, 0.5798], ["C", 0.3359, 0.503, 0.5778], ["C", 0.5015, 0.837, 0.5806], ["C", 0.4998, 0.3343, 0.5803], ["C", 0.6653, 0.6698, 0.5798], ["C", 0.8338, 0.0031, 0.5807], ["C", 0.6689, 0.1685, 0.5804], ["C", 0.8331, 0.4999, 0.5793], ["C", 0.9995, 0.8318, 0.5798], ["C", 0.0017, 0.3356, 0.5797], ["Si", 0.167, 0.6671, 0.5388], ["Si", 0.333, 0.0001, 0.5392], ["Si", 0.1663, 0.1663, 0.5388], ["Si", 0.3339, 0.5007, 0.5379], ["Si", 0.5006, 0.8342, 0.5392], ["Si", 0.4999, 0.3334, 0.539], ["Si", 0.6661, 0.6675, 0.5388], ["Si", 0.8331, 0.0006, 0.5393], ["Si", 0.6674, 0.1669, 0.5392], ["Si", 0.8333, 0.4997, 0.5387], ["Si", 0.0001, 0.8328, 0.5389], ["Si", 0.9998, 0.3334, 0.5388], ["C", 0.1667, 0.5, 0.5253], ["C", 0.3333, 0.8333, 0.5253], ["C", 0.1667, 1.0, 0.5253], ["C", 0.3333, 0.3333, 0.5253], ["C", 0.5, 0.6667, 0.5253], ["C", 0.5, 0.1667, 0.5253], ["C", 0.6667, 0.5, 0.5253], ["C", 0.8333, 0.8333, 0.5253], ["C", 0.6667, 1.0, 0.5253], ["C", 0.8333, 0.3333, 0.5253], ["C", 0.0, 0.6667, 0.5253], ["C", 0.0, 0.1667, 0.5253], ["Si", 0.1667, 0.5, 0.4843], ["Si", 0.3333, 0.8333, 0.4843], ["Si", 0.1667, 1.0, 0.4843], ["Si", 0.3333, 0.3333, 0.4843], ["Si", 0.5, 0.6667, 0.4843], ["Si", 0.5, 0.1667, 0.4843], ["Si", 0.6667, 0.5, 0.4843], ["Si", 0.8333, 0.8333, 0.4843], ["Si", 0.6667, 1.0, 0.4843], ["Si", 0.8333, 0.3333, 0.4843], ["Si", 0.0, 0.6667, 0.4843], ["Si", 0.0, 0.1667, 0.4843], ["C", 0.1667, 0.6667, 0.4706], ["C", 0.3333, 0.0, 0.4706], ["C", 0.1667, 0.1667, 0.4706], ["C", 0.3333, 0.5, 0.4706], ["C", 0.5, 0.8333, 0.4706], ["C", 0.5, 0.3333, 0.4706], ["C", 0.6667, 0.6667, 0.4706], ["C", 0.8333, 0.0, 0.4706], ["C", 0.6667, 0.1667, 0.4706], ["C", 0.8333, 0.5, 0.4706], ["C", 0.0, 0.8333, 0.4706], ["C", 0.0, 0.3333, 0.4706], ["Si", 0.1667, 0.6667, 0.4297], ["Si", 0.3333, 0.0, 0.4297], ["Si", 0.1667, 0.1667, 0.4297], ["Si", 0.3333, 0.5, 0.4297], ["Si", 0.5, 0.8333, 0.4297], ["Si", 0.5, 0.3333, 0.4297], ["Si", 0.6667, 0.6667, 0.4297], ["Si", 0.8333, 0.0, 0.4297], ["Si", 0.6667, 0.1667, 0.4297], ["Si", 0.8333, 0.5, 0.4297], ["Si", 0.0, 0.8333, 0.4297], ["Si", 0.0, 0.3333, 0.4297], ["C", 1.0, 0.5, 0.4162], ["C", 0.1667, 0.8333, 0.4162], ["C", 0.0, 0.0, 0.4162], ["C", 0.1667, 0.3333, 0.4162], ["C", 0.3333, 0.6667, 0.4162], ["C", 0.3333, 0.1667, 0.4162], ["C", 0.5, 0.5, 0.4162], ["C", 0.6667, 0.8333, 0.4162], ["C", 0.5, 1.0, 0.4162], ["C", 0.6667, 0.3333, 0.4162], ["C", 0.8333, 0.6667, 0.4162], ["C", 0.8333, 0.1667, 0.4162], ["Si", 1.0, 0.5, 0.3752], ["Si", 0.1667, 0.8333, 0.3752], ["Si", 0.0, 0.0, 0.3752], ["Si", 0.1667, 0.3333, 0.3752], ["Si", 0.3333, 0.6667, 0.3752], ["Si", 0.3333, 0.1667, 0.3752], ["Si", 0.5, 0.5, 0.3752], ["Si", 0.6667, 0.8333, 0.3752], ["Si", 0.5, 1.0, 0.3752], ["Si", 0.6667, 0.3333, 0.3752], ["Si", 0.8333, 0.6667, 0.3752], ["Si", 0.8333, 0.1667, 0.3752], ["C", 0.1667, 0.6667, 0.3616], ["C", 0.3333, 0.0, 0.3616], ["C", 0.1667, 0.1667, 0.3616], ["C", 0.3333, 0.5, 0.3616], ["C", 0.5, 0.8333, 0.3616], ["C", 0.5, 0.3333, 0.3616], ["C", 0.6667, 0.6667, 0.3616], ["C", 0.8333, 0.0, 0.3616], ["C", 0.6667, 0.1667, 0.3616], ["C", 0.8333, 0.5, 0.3616], ["C", 0.0, 0.8333, 0.3616], ["C", 0.0, 0.3333, 0.3616], ["H", 0.1667, 0.6667, 0.3384], ["H", 0.3333, 0.0, 0.3384], ["H", 0.1667, 0.1667, 0.3384], ["H", 0.3333, 0.5, 0.3384], ["H", 0.5, 0.8333, 0.3384], ["H", 0.5, 0.3333, 0.3384], ["H", 0.6667, 0.6667, 0.3384], ["H", 0.8333, 0.0, 0.3384], ["H", 0.6667, 0.1667, 0.3384], ["H", 0.8333, 0.5, 0.3384], ["H", 0.0, 0.8333, 0.3384], ["H", 0.0, 0.3333, 0.3384], ["Si", 0.9962, 0.4957, 0.0003], ["Si", 0.1671, 0.8329, 0.0001], ["Si", 0.0002, 0.9986, 0.9994], ["Si", 0.167, 0.33, 0.9993], ["Si", 0.3318, 0.6618, 0.999], ["Si", 0.3324, 0.1607, 0.0002], ["Si", 0.4994, 0.4985, 0.9989], ["Si", 0.6663, 0.8337, 0.9999], ["Si", 0.4955, 0.9993, 0.0009], ["Si", 0.6652, 0.3321, 0.0024], ["Si", 0.8296, 0.6659, 0.0011], ["Si", 0.8316, 0.1656, 0.0004], ["C", 0.1644, 0.6633, 0.0122], ["C", 0.3313, 0.9971, 0.0151], ["C", 0.1668, 0.1644, 0.0131], ["C", 0.3322, 0.4973, 0.0131], ["C", 0.4976, 0.8319, 0.0128], ["C", 0.498, 0.3307, 0.0133], ["C", 0.6637, 0.6661, 0.014], ["C", 0.834, 0.0004, 0.0131], ["C", 0.6647, 0.1642, 0.0141], ["C", 0.8324, 0.4994, 0.0143], ["C", 0.9995, 0.8321, 0.0132], ["C", 0.0001, 0.3312, 0.0135], ["Si", 0.1661, 0.6658, 0.054], ["Si", 0.3328, 0.9995, 0.0551], ["Si", 0.1666, 0.1662, 0.0542], ["Si", 0.3333, 0.4996, 0.0541], ["Si", 0.4993, 0.8326, 0.0541], ["Si", 0.4993, 0.3329, 0.0544], ["Si", 0.6656, 0.6665, 0.0545], ["Si", 0.8338, 0.0003, 0.0543], ["Si", 0.6661, 0.1659, 0.0548], ["Si", 0.8334, 0.5002, 0.0549], ["Si", 0.0001, 0.8334, 0.0543], ["Si", 0.0004, 0.3329, 0.0544], ["C", 0.1667, 0.5, 0.068], ["C", 0.3333, 0.8333, 0.068], ["C", 0.1667, 1.0, 0.068], ["C", 0.3333, 0.3333, 0.068], ["C", 0.5, 0.6667, 0.068], ["C", 0.5, 0.1667, 0.068], ["C", 0.6667, 0.5, 0.068], ["C", 0.8333, 0.8333, 0.068], ["C", 0.6667, 1.0, 0.068], ["C", 0.8333, 0.3333, 0.068], ["C", 0.0, 0.6667, 0.068], ["C", 0.0, 0.1667, 0.068], ["Si", 0.1667, 0.5, 0.109], ["Si", 0.3333, 0.8333, 0.109], ["Si", 0.1667, 1.0, 0.109], ["Si", 0.3333, 0.3333, 0.109], ["Si", 0.5, 0.6667, 0.109], ["Si", 0.5, 0.1667, 0.109], ["Si", 0.6667, 0.5, 0.109], ["Si", 0.8333, 0.8333, 0.109], ["Si", 0.6667, 1.0, 0.109], ["Si", 0.8333, 0.3333, 0.109], ["Si", 0.0, 0.6667, 0.109], ["Si", 0.0, 0.1667, 0.109], ["C", 0.1667, 0.6667, 0.1227], ["C", 0.3333, 0.0, 0.1227], ["C", 0.1667, 0.1667, 0.1227], ["C", 0.3333, 0.5, 0.1227], ["C", 0.5, 0.8333, 0.1227], ["C", 0.5, 0.3333, 0.1227], ["C", 0.6667, 0.6667, 0.1227], ["C", 0.8333, 0.0, 0.1227], ["C", 0.6667, 0.1667, 0.1227], ["C", 0.8333, 0.5, 0.1227], ["C", 0.0, 0.8333, 0.1227], ["C", 0.0, 0.3333, 0.1227], ["Si", 0.1667, 0.6667, 0.1635], ["Si", 0.3333, 0.0, 0.1635], ["Si", 0.1667, 0.1667, 0.1635], ["Si", 0.3333, 0.5, 0.1635], ["Si", 0.5, 0.8333, 0.1635], ["Si", 0.5, 0.3333, 0.1635], ["Si", 0.6667, 0.6667, 0.1635], ["Si", 0.8333, 0.0, 0.1635], ["Si", 0.6667, 0.1667, 0.1635], ["Si", 0.8333, 0.5, 0.1635], ["Si", 0.0, 0.8333, 0.1635], ["Si", 0.0, 0.3333, 0.1635], ["C", 1.0, 0.5, 0.177], ["C", 0.1667, 0.8333, 0.177], ["C", 0.0, 0.0, 0.177], ["C", 0.1667, 0.3333, 0.177], ["C", 0.3333, 0.6667, 0.177], ["C", 0.3333, 0.1667, 0.177], ["C", 0.5, 0.5, 0.177], ["C", 0.6667, 0.8333, 0.177], ["C", 0.5, 1.0, 0.177], ["C", 0.6667, 0.3333, 0.177], ["C", 0.8333, 0.6667, 0.177], ["C", 0.8333, 0.1667, 0.177], ["Si", 1.0, 0.5, 0.218], ["Si", 0.1667, 0.8333, 0.218], ["Si", 0.0, 0.0, 0.218], ["Si", 0.1667, 0.3333, 0.218], ["Si", 0.3333, 0.6667, 0.218], ["Si", 0.3333, 0.1667, 0.218], ["Si", 0.5, 0.5, 0.218], ["Si", 0.6667, 0.8333, 0.218], ["Si", 0.5, 1.0, 0.218], ["Si", 0.6667, 0.3333, 0.218], ["Si", 0.8333, 0.6667, 0.218], ["Si", 0.8333, 0.1667, 0.218], ["C", 0.1667, 0.6667, 0.2317], ["C", 0.3333, 0.0, 0.2317], ["C", 0.1667, 0.1667, 0.2317], ["C", 0.3333, 0.5, 0.2317], ["C", 0.5, 0.8333, 0.2317], ["C", 0.5, 0.3333, 0.2317], ["C", 0.6667, 0.6667, 0.2317], ["C", 0.8333, 0.0, 0.2317], ["C", 0.6667, 0.1667, 0.2317], ["C", 0.8333, 0.5, 0.2317], ["C", 0.0, 0.8333, 0.2317], ["C", 0.0, 0.3333, 0.2317], ["H", 0.1667, 0.6667, 0.2549], ["H", 0.3333, 0.0, 0.2549], ["H", 0.1667, 0.1667, 0.2549], ["H", 0.3333, 0.5, 0.2549], ["H", 0.5, 0.8333, 0.2549], ["H", 0.5, 0.3333, 0.2549], ["H", 0.6667, 0.6667, 0.2549], ["H", 0.8333, 0.0, 0.2549], ["H", 0.6667, 0.1667, 0.2549], ["H", 0.8333, 0.5, 0.2549], ["H", 0.0, 0.8333, 0.2549], ["H", 0.0, 0.3333, 0.2549], ["O", 0.8459, 0.1854, 0.6305], ["O", 0.669, 0.2488, 0.8283], ["O", 0.4323, 0.9863, 0.8155], ["In", 0.1312, 0.0016, 0.7671], ["O", 0.5032, 0.5023, 0.7829], ["O", 0.6516, 0.8129, 0.8106], ["Si", 0.3358, 0.5067, 0.6397], ["In", 0.1686, 0.1461, 0.9341], ["O", 0.2202, 0.9686, 0.677], ["In", 0.1271, 0.5265, 0.6977], ["Si", 0.1474, 0.8031, 0.664], ["O", 0.8199, 0.663, 0.9661], ["In", 0.108, 0.3416, 0.8692], ["In", 0.8626, 0.897, 0.7241], ["O", 0.3346, 0.6558, 0.9633], ["O", 0.353, 0.671, 0.7351], ["O", 0.1677, 0.1269, 0.8019], ["In", 0.9402, 0.5359, 0.8982], ["Si", 0.2447, 0.2014, 0.8312], ["Si", 0.7192, 0.7699, 0.8371], ["O", 0.3232, 0.1721, 0.6293], ["O", 0.7142, 0.5345, 0.7412], ["O", 0.1296, 0.12, 0.8583], ["In", 0.8653, 0.4266, 0.7587], ["O", 0.1577, 0.8022, 0.8013], ["In", 0.6979, 0.7095, 0.7775], ["O", 0.0695, 0.8496, 0.8649], ["O", 0.1898, 0.3719, 0.7199], ["O", 0.6722, 0.8422, 0.6308], ["O", 0.266, 0.0268, 0.9181], ["O", 0.5276, 0.1187, 0.6881], ["Si", 0.3049, 0.8167, 0.8183], ["O", 0.2561, 0.7571, 0.8505], ["In", 0.8455, 0.5037, 0.6541], ["O", 0.7997, 0.3393, 0.9182], ["O", 0.8059, 0.6476, 0.6271], ["O", 0.6613, 0.4333, 0.6841], ["O", 0.9144, 0.3767, 0.6794], ["O", 0.732, 0.702, 0.6962], ["O", 0.9764, 0.7115, 0.672], ["O", 0.3232, 0.698, 0.7979], ["O", 0.4962, 0.0137, 0.6291], ["O", 0.501, 0.4923, 0.964], ["O", 0.6834, 0.336, 0.9659], ["O", 0.1948, 0.3056, 0.9058], ["Si", 0.0641, 0.2712, 0.7458], ["Si", 0.5092, 0.8059, 0.7252], ["In", 0.5142, 0.3462, 0.7581], ["O", 0.9492, 0.9659, 0.6852], ["O", 0.8535, 0.902, 0.8548], ["O", 0.8224, 0.1838, 0.9646], ["Si", 0.5538, 0.6294, 0.8932], ["O", 0.0031, 0.5065, 0.6278], ["In", 0.3487, 0.0212, 0.7154], ["O", 0.9919, 0.9878, 0.9051], ["O", 0.3288, 0.1347, 0.9648], ["O", 0.5076, 0.9562, 0.7335], ["O", 0.3221, 0.5046, 0.675], ["O", 0.2289, 0.7262, 0.679], ["O", 0.7665, 0.0946, 0.6821], ["O", 0.4798, 0.502, 0.6288], ["In", 0.1362, 0.1082, 0.6615], ["In", 0.9817, 0.6897, 0.8293], ["O", 0.9951, 0.9859, 0.6282], ["O", 0.9104, 0.8283, 0.7622], ["Si", 0.824, 0.326, 0.9515], ["O", 0.9362, 0.294, 0.8428], ["O", 0.3266, 0.2601, 0.6843], ["O", 0.479, 0.0028, 0.9652], ["O", 0.3424, 0.6528, 0.6276], ["In", 0.576, 0.9376, 0.659], ["O", 0.6498, 0.8165, 0.7427], ["Si", 0.0066, 0.9602, 0.8711], ["O", 0.7911, 0.6827, 0.8202], ["Si", 0.6562, 0.5413, 0.7084], ["O", 0.0348, 0.1082, 0.7436], ["O", 0.1677, 0.8263, 0.629], ["O", 0.9019, 0.4687, 0.8028], ["Si", 0.903, 0.2277, 0.6643], ["O", 0.5366, 0.8003, 0.6912], ["O", 0.6753, 0.8468, 0.9647], ["In", 0.6922, 0.1515, 0.7195], ["O", 0.0558, 0.2459, 0.6715], ["O", 0.5449, 0.4793, 0.9015], ["O", 0.6564, 0.2643, 0.7526], ["O", 0.0021, 0.9982, 0.9637], ["O", 0.1889, 0.8768, 0.7418], ["Si", 0.3272, 0.973, 0.9462], ["O", 0.5893, 0.6662, 0.8591], ["In", 0.66, 0.4923, 0.9373], ["Si", 0.5016, 0.1312, 0.8372], ["O", 0.9084, 0.2626, 0.7388], ["O", 0.263, 0.3661, 0.8349], ["O", 0.4002, 0.2077, 0.8335], ["O", 0.3648, 0.871, 0.9221], ["O", 0.3359, 0.1657, 0.7452], ["In", 0.8299, 0.8066, 0.6559], ["O", 0.4864, 0.0744, 0.8695], ["O", 0.1973, 0.3629, 0.6264], ["O", 0.8474, 0.6471, 0.912], ["O", 0.1324, 0.371, 0.7741], ["O", 0.0447, 0.5632, 0.7362], ["In", 0.4952, 0.2423, 0.6582], ["O", 0.8773, 0.501, 0.855], ["O", 0.1083, 0.5007, 0.8978], ["O", 0.168, 0.3206, 0.9638], ["O", 0.4077, 0.6306, 0.9044], ["O", 0.6677, 0.3381, 0.629], ["O", 0.9719, 0.4694, 0.9643], ["In", 0.3176, 0.4957, 0.797], ["Si", 0.327, 0.3951, 0.6998], ["In", 0.2366, 0.4853, 0.9314], ["O", 0.6696, 0.7769, 0.9113], ["In", 0.8555, 0.8281, 0.9354], ["O", 0.1863, 0.8481, 0.9648], ["Si", 0.8423, 0.3656, 0.8324], ["In", 0.5108, 0.8096, 0.9357], ["O", 0.4806, 0.4772, 0.717], ["In", 0.2175, 0.719, 0.7592], ["In", 0.2913, 0.9096, 0.8828]]}, "definitions": "The barrier for holes is the channel's valence edge less the insulator's, and that for electrons is the insulator's conduction edge less the channel's. By our own rule, the glass's valence edge passes over one filled level for every 20 anions, which in oxides usually puts it 0.2 to 0.7 eV under the highest, and with nitrogen can put it further. Its conduction edge passes over up to as many empty levels that are spread over fewer than ten atoms.", "run_times": ["r²SCAN and HSE06 on the channel's crystal (8 atoms): 8 s on 16 vCPUs (Intel Xeon).", "melt, quench and vibrations of the glass with PET-MAD, 6 runs (116 atoms): 1,939 to 2,180 s each on 4 vCPUs (AMD EPYC).", "r²SCAN relaxation of the glass in the DFT code, 6 runs (116 atoms): 152 to 757 s each on 16 vCPUs (AMD EPYC, Intel Xeon).", "levels of the glass in the DFT code, once with HSE06 and twice with dielectric-dependent PBE0, 6 runs (116 atoms): 244 to 493 s each on 16 vCPUs (AMD EPYC, Intel Xeon).", "melt and quench of the insulator on the channel with PET-MAD, 10 runs (288 atoms): 584 to 1,911 s each on 16 vCPUs (AMD EPYC, Intel Xeon).", "r²SCAN relaxation of the stack in the DFT code, 10 runs (384 atoms): 197 to 562 s each on 16 vCPUs (AMD EPYC, Intel Xeon)."]}